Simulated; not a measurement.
{"formula": "LiMgInBr6", "space_group": "P-31c", "property": "orbital make-up of the electronic states", "method": {"name": "r²SCAN+rVV10, with Löwdin's projections of the states", "program": "our DFT code", "known_error": "In our tests on 61 crystals, our DFT code and VASP agreed within 0.05 eV on a centre and 1 point on a share nine times in ten, but another choice of orbitals often changes a share by 10 to 60% of itself, and typically moves a centre by 0.1 eV, or by 0.3 for an early metal's d and 0.7 for a metal's p."}, "notes": ["Our DFT code projects the states on free atoms' orbitals, made orthogonal by Löwdin's method, and our own script averages over energy, so counts and shares are approximate.", "A shell's centre is the mean energy of the middle 80% of its filled states, over all its element's atoms, and its marks are the means around their 10% and 90% points. Its count includes its share of the bonds, so a formally empty shell has one too.", "Energies are from the valence-band top, and states are counted down to −17 eV. A shell may have gaps between its marks, so its centre is a mean and needn't be a level. Weight in a distant band can pull a mark far out, and the centre too.", "The shares of the highest filled and the lowest empty state are means over any states that are degenerate with them. Those within 0.3 eV can differ, since a flatter band nearby can outweigh that state.", "The rest of the states lies in shells that aren't named, such as most elements' outer s, or in no orbital, as between the atoms. Most metals' empty p shells aren't projected on, so their neighbours' counts and shares take in part of that weight.", "These states are calculated without spin–orbit coupling, which would split Br 4p and In 5p.", "The remaining notes are on the crystal's structure and ground state.", "The gap of a halide in r²SCAN+rVV10 is typically 25 to 35% too narrow, by our tests."], "values": {"filled_shells": {"In 5s": {"electrons_per_atom": 0.9, "centre_eV": -5.79, "lower_mark_eV": -13.9, "upper_mark_eV": -4.7}, "In 5p": {"electrons_per_atom": 1.5, "centre_eV": null, "lower_mark_eV": null, "upper_mark_eV": -2.0}, "Br 4p": {"electrons_per_atom": 5.5, "centre_eV": -1.55, "lower_mark_eV": -3.4, "upper_mark_eV": -0.3}}, "shares_within_0.3_eV_of_the_valence_band_top_percent": {"Br 4p": 99, "the rest": 1}, "shares_within_0.3_eV_of_the_conduction_band_bottom_percent": {"In 5s": 48, "Br 4p": 40, "the rest": 11}, "shares_of_the_highest_filled_state_percent": {"Br 4p": 100}, "shares_of_the_lowest_empty_state_percent": {"In 5s": 42, "Br 4p": 29, "the rest": 30}}, "structure": {"cell": {"a": 6.693, "c": 12.37}, "sites": [["Li", "2b", 0, 0, 0], ["Mg", "2c", "1/3", "2/3", 0.25], ["In", "2d", "2/3", "1/3", 0.25], ["Br", "12i", 0.0027, 0.3457, 0.1266]], "relaxed_in": "r²SCAN+rVV10", "starting_structure": "a calculated one from the Alexandria database"}, "ground_state": {"method": "r²SCAN+rVV10", "program": "our DFT code", "energy_above_hull_meV_per_atom": 25, "magnetic_order": "none"}, "notes_on_the_results": {"notes": ["Part of In 5p lies far down, among the s bands, which pull its lower mark down to −13.9 eV, and can pull its centre too, which comes out at −6.54 eV, so neither is given as a value."]}, "run_times": {"this_property": ["Our DFT code, r²SCAN+rVV10 single point with density of states (18 atoms, 75 k-points, 500-point k-mesh for the density of states): 25 s on 16 vCPUs (Intel Xeon)."]}}